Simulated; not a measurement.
{"formula": "HfAuGa", "space_group": "P-6m2", "property": "electric field gradients and quadrupole couplings", "method": {"name": "r²SCAN", "program": "dft", "known_error": "These runs use's own PAW data, which differ from the ground state's."}, "notes": ["The gradients are for atoms at rest. Vzz is the tensor's principal value of largest size. A coupling is the size of eQVzz/h, for the isotope's tabulated quadrupole moment Q (Stone, IAEA, INDC(NDS)-0833, 2021). A site's number counts its element's sites in the structure's order.", "Spin–orbit coupling is left out, which can move the gradients at and beside Hf and Au. In our tests it moved some heavy elements' by next to nothing, and Bi's in Bi₂Se₃ by over half."], "caution": "Some of these results are doubtful; see the notes after them.", "values": {"sites": {"Hf1": {"Vzz_1e21_V_per_m2": -10.0, "asymmetry": 0.0, "isotope": "177Hf", "quadrupole_coupling_size_MHz": 816, "highest_NQR_line_MHz": 175}, "Hf2": {"Vzz_1e21_V_per_m2": -17.3, "asymmetry": 0.0, "isotope": "177Hf", "quadrupole_coupling_size_MHz": 1407, "highest_NQR_line_MHz": 302}, "Au": {"Vzz_1e21_V_per_m2": 5.07, "asymmetry": 0.0, "Vzz_axis": "along c (towards a neighbouring Au)", "isotope": "197Au", "quadrupole_coupling_size_MHz": 67.1, "highest_NQR_line_MHz": 33.5}, "Ga": {"Vzz_1e21_V_per_m2": 7.04, "asymmetry": 0.0, "isotope": "69Ga", "quadrupole_coupling_size_MHz": 29.1, "highest_NQR_line_MHz": 14.5}}}, "structure": {"cell": {"a": 4.324, "c": 6.714}, "sites": [["Hf", "1a", 0, 0, 0], ["Hf", "1b", 0, 0, 0.5], ["Au", "2h", "1/3", "2/3", 0.2115], ["Ga", "2i", "2/3", "1/3", 0.2917]], "relaxed_in": "r²SCAN", "starting_structure": "a calculated one from the Materials Project"}, "ground_state": {"method": "r²SCAN", "program": "dft", "energy_above_hull_meV_per_atom": null, "magnetic_order": "none"}, "notes_on_the_results": {"notes": ["By Löwdin's projections in the DFT code, Au's d orbitals hold 9.47 electrons, and dxy + dx²−y² − (dxz + dyz)/2 − dz² is −0.09, with z along the axis of Vzz. These counts move charge from anions to cations, so they compare only between sites with like neighbours, and to about 0.03 electron. A positive imbalance makes Vzz more positive, but uneven p orbitals, which aren't counted, often outweigh it.", "The gradient at Au is less sure than the known error says. Those of linear gold(I) were 11 to 38% too small, and those of square-planar gold(III) up to 1.9 mm/s off, most of all where the measured one is near zero.", "At Hf1, Hf2 and Ga, a coarser mesh of k-points may change the gradient by up to a quarter, or by 0.04 × 10²¹ V/m² where it is small.", "The remaining notes are on the crystal's structure and ground state.", "Learned potentials relaxed some other structures of this formula and put them higher, and DFT didn't calculate them, so one may still be lower."]}, "run_times": {"this_property": ["r²SCAN single point with electric field gradients (6 atoms, 4,332 k-points): 69 s on 4 vCPUs (Intel Xeon).", "r²SCAN single point with electric field gradients on a coarser k-mesh as a check (6 atoms, 2,250 k-points): 58 s on 4 vCPUs (Intel Xeon).", "r²SCAN single point (6 atoms, 1,152 k-points): 30 s on 4 vCPUs (AMD EPYC).", "Together these used 10 vCPU-minutes."]}}